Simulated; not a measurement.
{"formula": "CaFePN", "space_group": "P4/nmm", "property": "phonon-limited electrical resistivity", "method": {"name": "An attempt at harmonic phonons and their coupling to each spin's electrons by linear response in PBEsol, without spin–orbit coupling", "program": "dft", "known_error": "It leaves out magnons and disorder of the spins, and in our tests it gave 0.24 to 0.79 times the measured resistivities of seven magnets that are ordered at 300 K, and Fe's current a polarisation of 21%, against 77% measured in a film (arXiv:2412.20531)."}, "notes": ["It's in PBEsol since we don't run r²SCAN's linear response on magnets.", "The remaining notes are on the crystal's structure and ground state.", "In square sheets of Fe in tetrahedra, r²SCAN gives moments that are too large, and often a gap. Real crystals with such sheets are mostly metals, with smaller moments or, as in FeSe and LiFeAs, no magnetic order.", "r²SCAN can give a metal moments that are too large, or that the real one lacks, and can choose the wrong order."], "caution": "The crystal's structure or ground state is in some doubt; see the notes after the results.", "values": {"resistivity_300K_microohm_cm": null}, "structure": {"origin_choice": 2, "cell": {"a": 3.599, "c": 8.303}, "sites": [["Ca", "2c", 0.25, 0.25, 0.3544], ["Fe", "2a", 0.75, 0.25, 0], ["P", "2c", 0.25, 0.25, 0.8393], ["N", "2c", 0.25, 0.25, 0.6414]], "relaxed_in": "r²SCAN", "starting_structure": "a guess, made by putting other elements into another crystal's structure, and relaxing or resizing it with learned potentials"}, "ground_state": {"method": "r²SCAN", "program": "dft", "energy_above_hull_meV_per_atom": 0, "magnetic_order": "ferromagnetic", "kind_of_order_is_decided_in_this_method": false}, "notes_on_the_results": {"notes": ["No value is given. PBEsol loses its moments, so the response would be of another state than the ground state's. Either state may be the real one.", "The remaining notes are on the crystal's structure and ground state.", "The magnetic order is undecided, since the lowest states are too close to rank with confidence."]}, "run_times": {"this_property": ["PBEsol single point, 3 runs (8 atoms): from 8 s (100 k-points, spin-polarised) to 25 s (784 k-points, spin-polarised) on 4 vCPUs (Intel Xeon), summing to 44 s.", "PBEsol relaxation (8 atoms, 384 k-points, spin-polarised, 8 steps): 40 s on 4 vCPUs (Intel Xeon).", "Together these used 5.6 vCPU-minutes."]}}